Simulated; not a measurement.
{"formula": "CdTe", "space_group": "F-43m", "property": "a dopant's or impurity's charge states, levels and formation energy", "of": {"defect": "K on Cd's site"}, "series": ["Guests on Cd's site in CdTe (F-43m)", "K on Cd's site in different crystals"], "results": {"r²SCAN+rVV10": {"method": {"name": "r²SCAN+rVV10 supercell at one k-point, searched from several starting structures in PBEsol, corrected for its size, and set against HSE06's band edges, with the energies of the states that are stable or nearly so from a larger supercell of 128 atoms at four k-points", "program": "VASP 6.6.1 for the supercells and the alignment of the band edges, and our DFT code for the host's permittivities, gap in HSE06 and competing phases, with our own scripts for the search, the relaxations and the size correction", "known_error": "As it's run here, 23 levels of single acceptors were 0.20 eV from measured ones on average, or 48% of their mean depth, and mostly too deep. It gave no value for 1 more, which may be the harder ones. The tests of the method as it's run here weren't blind: the calculation, and our rules for which values count, were refined after results on those cases had been seen, though nothing was fitted to them. With earlier builds and no larger supercell, a blind test missed our pass mark on 15 acceptors, whose depths were 0.20 eV from measured ones on average (75% of the mean depth), and mostly too large. Localised holes have come out as much as 0.8 eV too deep, which for Zn in Ga₂O₃ was 108% of the measured depth. Formation energies were checked only for 8 interstitial 3d metals in Si, and were 0.43 eV (16%) from measured ones on average, and mostly too low.", "formation_energies": "They are VASP's, all raised by 0.01 eV, which is our DFT code's difference from it on single points at a charge of −1, each with its own elements. That is because VASP's PAW files here are lighter."}, "values": {"host_band_gap_in_HSE06_eV": 1.57, "stable_charges": [0, -1], "further_charges_may_be_stable": true, "transition_levels": [{"charges": "0/-1", "rests_on": "the carrier's orbital in the distorted cell without it, which avoids self-interaction", "above_valence_band_eV": 0.49, "below_conduction_band_eV": 1.08, "kind": "hole localised at the defect"}], "formation_energy_with_fermi_level_at_valence_band_top_eV": {"0": 1.69, "-1": 2.19}, "formation_energy_with_fermi_level_in_mid_gap_eV": 1.4, "growth_for_these_energies": {"favours_the_defect": "most", "chemical_potentials_from_elements_at_0_K_eV": {"K": -2.03, "Cd": -0.95}, "in_equilibrium_with": ["solid K₂Cd₃Te₄ from the Materials Project", "solid K₂Te₃ from the Materials Project"]}, "unpaired_electrons": {"0": 1, "-1": 0}}, "bader_charges": {"method": "Bader's partition of r²SCAN+rVV10's density in our DFT code, on VASP's structures and spins, in units of e. They are usually much smaller than formal charges.", "by_the_cell's_charge": {"−1": {"guest": 0.74, "atom_that_it_replaces": 0.61, "nearest_neighbours": [{"element": "Cd", "count": 3, "mean_charge": 0.56, "in_the_perfect_crystal": 0.61}, {"element": "Te", "count": 6, "mean_charge": -0.69, "in_the_perfect_crystal": -0.61}]}}}, "second_code": {"method": "Our DFT code repeated the stable states in r²SCAN+rVV10 as single points on VASP's structures and spins, with its own PAW files and its own energies of the elements. It then searched each for a lower electronic state, with the spin free and the atoms held. The structures, the band edges, any change in a larger supercell and any hydrogen-like estimate are taken from the first calculation, so those aren't checked. For a localised carrier only the closed shell at its structure was repeated, since its energy is taken from that.", "levels_above_valence_band": {"(0/−1)": {"VASP_eV": 0.49, "dft_eV": 0.49, "difference_as_percent_of_the_gap": 0.1}}, "formation_energy_from_the_elements_in_mid_gap": {"VASP_eV": 0.31, "dft_eV": 0.32, "difference_as_percent": 4.9}, "search_by_charge": {"−1": "It found no state more than 0.05 eV lower."}}}, "HSE06": {"method": {"name": "HSE06 supercell at one k-point, with the atoms relaxed from where r²SCAN+rVV10 left them after a search in PBEsol, and corrected for its size, with r²SCAN+rVV10's changes of energy in a larger supercell of 128 atoms at four k-points", "program": "Our DFT code, after the semilocal runs in VASP 6.6.1, with our own scripts for the search, the relaxations and the size correction", "known_error": "As it's run here, 22 levels of single acceptors were 0.12 eV from measured ones on average, or 29% of their mean depth. It gave no value for 2 more, which may be the harder ones. The tests of the method as it's run here weren't blind: the calculation, and our rules for which values count, were refined after results on those cases had been seen, though nothing was fitted to them. It usually binds a localised hole less deeply than the study in r²SCAN does."}, "values": {"host_band_gap_eV": 1.57, "stable_charges": [1, -1], "further_charges_may_be_stable": true, "transition_levels": [{"charges": "+1/-1", "below_conduction_band_eV": 1.11}]}}, "DD-RSH-CAM": {"method": {"name": "DD-RSH-CAM supercell at one k-point, with the atoms relaxed from where r²SCAN+rVV10 left them after a search in PBEsol, and corrected for its size, with r²SCAN+rVV10's changes of energy in a larger supercell of 128 atoms at four k-points", "program": "Our DFT code, after the semilocal runs in VASP 6.6.1, with our own scripts for the search, the relaxations and the size correction", "known_error": "As it's run here, 20 levels of single acceptors were 0.53 eV from measured ones on average, or 122% of their mean depth, and mostly too deep. We count that as a miss. It gave no value for 4 more, which may be the harder ones. The tests of the method as it's run here weren't blind: the calculation, and our rules for which values count, were refined after results on those cases had been seen, though nothing was fitted to them. Localised holes have come out over 1 eV too deep, which for Li in MgO is over 150% of the measured depth."}, "values": {"host_band_gap_eV": 1.96, "stable_charges": [1, -1], "further_charges_may_be_stable": true, "transition_levels": [{"charges": "+1/-1", "above_valence_band_eV": 0.64, "below_conduction_band_eV": 1.32}]}}}, "formation_energy_from_the_elements_in_mid_gap": {"about": "The guest comes from its element at 0 K, and any atom that it replaces returns to its own, so no compound limits their chemical potentials. The Fermi level is in the middle of HSE06's gap, and each method has its own lowest charge there. The elements have r²SCAN's structures and magnetic orders in each method, but for weak moments and moves worth under 0.05 eV, and any change that r²SCAN found in a larger supercell is added in each. Unless it's noted otherwise, the r²SCAN and rev-vdW-DF2 values are VASP's, shifted by our DFT code's difference from it on single points in r²SCAN. The HSE06 value comes from the same code and supercells as its levels, with no dispersion forces. The rev-vdW-DF2 value comes from single points in VASP on r²SCAN's structures and spins, at each charge within 0.5 eV of the lowest in r²SCAN. HSE06's and rev-vdW-DF2's formation energies haven't been checked against measurements.", "r²SCAN+rVV10": {"program": "VASP, shifted towards our DFT code", "charge": -1, "energy_eV": 0.32}, "HSE06": {"program": "our DFT code", "charge": -1, "energy_eV": 0.77, "by_charge_with_fermi_level_at_valence_band_top_eV": {"+1": 0.63, "−1": 1.55}}, "rev-vdW-DF2": {"program": "VASP, shifted towards our DFT code", "charge": -1, "energy_eV": 0.26}, "agreement": {"on_the_sign": "they agree", "spread_as_percent_of_the_mean_size": 113}}, "explaining_quantities": {"about": "These are for the first supercell, and the charges that came out stable, except those whose energy is only an estimate. Each functional relaxes from the last one's structure, and stops once it's predicted to gain under 8 meV more (16 in r²SCAN, after its first step), so distances may be a few hundredths of an Å off its own minimum, or still the last one's. One k-point can split bonds that should be equal, by as much as 6% for a soft centre in a narrow gap, and so a splitting of that size doesn't show a real distortion. A guest's move off its site may be false too. Orbitals are Kohn–Sham ones at the supercell's one k-point, which misses the band edges, and count from that functional's own valence-band top with no correction for the cell's charge, so they aren't transition levels. The nearest atoms needn't all be bonded.", "host_band_edges_on_r²SCAN+rVV10's_structure_with_the_mean_potentials_aligned": {"r²SCAN+rVV10": {"valence_band_top_eV": 0.0, "conduction_band_bottom_eV": 1.17}, "HSE06": {"valence_band_top_eV": -0.25, "conduction_band_bottom_eV": 1.32}}, "host_static_permittivity_in_r²SCAN_principal_values": [10.4, 10.4, 10.4], "r²SCAN+rVV10": {"moments_and_shares": "within VASP's atomic spheres", "nearest_atoms_of_the_replaced_atom_Å": {"Te": [2.81, 2.82, 2.83, 2.83]}, "by_charge": {"0": {"nearest_atoms_Å": {"Te": [3.17, 3.17, 3.38, 3.39, 3.92, 3.95], "Cd": [3.94, 3.94]}, "guest_off_its_site_Å": 1.38, "largest_move_of_a_host_atom_Å": 0.86, "percent_of_the_trapped_carrier_on_the_guest": 3}, "-1": {"no_atom_moved_in_this_functional": true, "nearest_atoms_Å": {"Te": [3.13, 3.13, 3.14, 3.54, 3.56, 3.57], "Cd": [3.3, 3.32, 3.33]}, "guest_off_its_site_Å": 2.2, "largest_move_of_a_host_atom_Å": 0.63, "the_cell's_moment_μB": 0, "highest_filled_orbital": {"eV": 0.1, "percent_on_the_guest": 1}, "lowest_empty_orbital": {"eV": 2.16, "percent_on_the_guest": 0}}}}, "HSE06": {"moments_and_shares": "Hirshfeld's and Voronoi's, in our DFT code", "nearest_atoms_of_the_replaced_atom_Å": {"Te": [2.81, 2.82, 2.83, 2.83]}, "by_charge": {"+1": {"nearest_atoms_Å": {"Te": [3.42, 3.43, 3.67, 3.67, 3.72, 3.74], "Cd": [3.96, 3.97, 3.98, 3.99]}, "guest_off_its_site_Å": 1.5, "largest_move_of_a_host_atom_Å": 1.44, "the_cell's_moment_μB": 0, "highest_filled_orbital": {"eV": -0.1, "percent_on_the_guest": 0}, "lowest_empty_orbital": {"eV": 1.64, "percent_on_the_guest": 5}}, "-1": {"nearest_atoms_Å": {"Te": [3.13, 3.13, 3.14, 3.55, 3.57, 3.58], "Cd": [3.33, 3.33, 3.35]}, "guest_off_its_site_Å": 2.18, "largest_move_of_a_host_atom_Å": 0.61, "the_cell's_moment_μB": 0, "highest_filled_orbital": {"eV": 0.06, "percent_on_the_guest": 2}, "lowest_empty_orbital": {"eV": 2.61, "percent_on_the_guest": 0}}}}, "DD-RSH-CAM": {"moments_and_shares": "Hirshfeld's and Voronoi's, in our DFT code", "nearest_atoms_of_the_replaced_atom_Å": {"Te": [2.81, 2.82, 2.83, 2.83]}, "by_charge": {"+1": {"nearest_atoms_Å": {"Te": [3.4, 3.4, 3.63, 3.64, 3.73, 3.75], "Cd": [3.96, 3.97, 3.97, 3.98]}, "guest_off_its_site_Å": 1.52, "largest_move_of_a_host_atom_Å": 1.45, "the_cell's_moment_μB": 0, "highest_filled_orbital": {"eV": -0.1, "percent_on_the_guest": 0}, "lowest_empty_orbital": {"eV": 1.96, "percent_on_the_guest": 5}}, "-1": {"nearest_atoms_Å": {"Te": [3.11, 3.12, 3.12, 3.54, 3.56, 3.57], "Cd": [3.33, 3.33, 3.35]}, "guest_off_its_site_Å": 2.18, "largest_move_of_a_host_atom_Å": 0.65, "the_cell's_moment_μB": 0, "highest_filled_orbital": {"eV": 0.07, "percent_on_the_guest": 2}, "lowest_empty_orbital": {"eV": 2.99, "percent_on_the_guest": 0}}}}}, "structure": {"host": {"relaxed_in": "r²SCAN+rVV10", "relaxed_by": "our DFT code", "cell": {"a": 6.517}, "sites": [["Cd", "4a", 0, 0, 0], ["Te", "4c", 0.25, 0.25, 0.25]], "starting_structure": "a measured one from the Crystallography Open Database"}, "defect_in_r²SCAN+rVV10": {"supercell_vectors_Å": [[9.775, 0.0, -9.775], [0.0, 9.775, -9.775], [9.775, 9.775, 0.0]], "the_16_nearest_atoms_from_the_guest_by_charge_Å": {"0": [["Te", 2.23, -0.5, -2.19], ["Te", -2.19, -0.51, 2.23], ["Te", -1.39, 2.75, -1.4], ["Te", 1.43, 2.73, 1.42], ["Te", -1.54, -3.27, -1.54], ["Cd", 0.12, -1.9, -3.45], ["Cd", -3.45, -1.9, 0.12], ["Te", 1.58, -3.26, 1.58], ["Cd", 3.5, -1.89, -0.07], ["Cd", -0.07, -1.89, 3.5], ["Cd", -3.15, 1.51, -3.16], ["Cd", 3.19, 1.51, 3.19], ["Cd", 0.03, -5.05, 0.03], ["Cd", -3.38, 1.73, 3.42], ["Cd", 3.44, 1.72, -3.38], ["Te", -4.87, -0.2, -1.6]], "-1": [["Te", -0.45, -0.42, 3.07], ["Te", -0.37, 3.09, -0.4], ["Te", 3.08, -0.44, -0.47], ["Cd", -2.12, -2.05, 1.49], ["Cd", 1.49, -2.06, -2.13], ["Cd", -2.06, 1.59, -2.08], ["Te", -0.34, -3.51, -0.34], ["Te", -3.53, -0.29, -0.34], ["Te", -0.33, -0.29, -3.55], ["Te", 2.52, 2.57, 2.5], ["Cd", 1.25, -1.99, 4.57], ["Cd", 4.59, -1.99, 1.24], ["Cd", -2.02, 1.29, 4.57], ["Cd", 4.58, 1.28, -2.02], ["Cd", -1.99, 4.63, 1.24], ["Cd", 1.26, 4.63, -2.02]]}}}, "notes": {"on all the methods": ["Charges from +1 to −1 were calculated, in a supercell of 54 atoms whose images lie 13.8 Å apart. There, at one mean-value k-point, away from Γ, VASP relaxed 53 defect structures with PBEsol, and then, with r²SCAN+rVV10, the best at each charge that the defect held. A relaxation stops, often at its first step in the second functional, once it is predicted to gain under 4 meV more in the first or 8 meV in the second (16 after its first step), and that gain is counted. One that runs out of steps may have up to 50 meV left. The size correction (after Kumagai and Oba) uses a static permittivity of 10.4. Of the structures in PBEsol, 36 began from random distortions, at charges of +1, 0 and −1, and one of these came to no usable end. Where PBEsol left other forms near the best there, the lowest few were relaxed in r²SCAN+rVV10 too. Last, three in PBEsol began from the best structure of a nearby charge. That stage, with its finds carried to nearby charges, lowered the first supercell's own state by 0.21 eV at −1.", "At a charge of −1 it has moved so far that it is really an interstitial beside a vacancy.", "Only the nearest neighbours are listed, so longer bonds may be left out.", "Every value leaves out spin–orbit coupling, which in r²SCAN+rVV10 narrows the host's gap by 0.26 eV (22%).", "The host was relaxed with its symmetry kept. On a coarser k-mesh that both codes took, VASP's gap with the supercell's PAW files differs from our DFT code's in HSE06 by −0.092 eV (−5.8%), and in DD-RSH-CAM by −0.060 eV (−3.1%). The conduction-band bottom is set by our DFT code's gap, so depths below it from VASP's cells would change by as much against VASP's own.", "DD-RSH-CAM's share of exact exchange comes from the electronic permittivity in r²SCAN, and wasn't made self-consistent. Fitted to the screening in the random-phase approximation on r²SCAN's bands, its inverse range is 1.14 Å⁻¹.", "The search can still miss a lower structure. In 91 settled defects of a random sample, twelve further random starting structures at each charge that they held lowered the least energy at some Fermi level by over 0.1 eV in 11, in r²SCAN's first supercell. The median of those falls was 0.4 eV (17% of the gap), and the largest 1.9 eV. Counting unstable charges too, 27 of 424 states fell by over 0.1 eV. This record's values include no such further random structures.", "At a charge of −1, the stage with random starts replaced the search's earlier state, for a gain of under 0.5 eV. That earlier state didn't go on to any larger supercell or hybrid, where it could be the lower. ", "To scale any error here, 0.1 eV is 6.3% of this crystal's gap in HSE06. The tests and other runs of ours that the methods' notes cite mostly used earlier builds of the programs."], "on r²SCAN+rVV10": ["Aligned by the mean electrostatic potential, HSE06's valence-band top lies 0.25 eV below r²SCAN+rVV10's, and its conduction-band bottom 0.15 eV above r²SCAN+rVV10's, whose gap is 1.17 eV with the supercell's settings. Unless it is said below, a deep level stays put while those edges move, so its depth changes by that edge's shift.", "With r²SCAN+rVV10, VASP also relaxed the states that are stable or nearly so in a larger supercell, of 128 atoms whose images lie 18.4 Å apart, and corrected them likewise. That changed their energies by +0.21 eV at 0, +0.28 eV at 0 with the hole trapped, +0.24 eV at 0 with the hole trapped in another way and +0.06 eV at −1. In that cell they and the perfect crystal were last relaxed with four k-points in place of one, which by itself changed their energies by up to 0.01 eV, except that a state with a trapped or a widely spread carrier kept one, and takes that change from a state without it. The results include those changes, while the structures and the relaxation that follows a capture are the first cell's. Any other charge takes the change of the nearest one that was repeated without a trapped carrier. Counting from the valence-band top, the first cell alone gave (0/−1) at 0.72 eV. A still larger cell might move (0/−1) by up to as much again, either way.", "At the level (0/−1) the hole is localised on and around one Te (one with 3 Cd and 1 K neighbours). Its energy is taken from the orbital that it empties, in the distorted cell with that orbital filled, since r²SCAN would spread it out, and moves with the valence-band top from r²SCAN to HSE06. It isn't known whether the defect can turn positive, since no starting structure put a second hole into the first one's distortion.", "At a charge of −1, it has 6 Te at 3.13 to 3.57 Å and 3 Cd at 3.30 to 3.33 Å, where Cd had 4 Te at 2.82 Å (of which 1 Te is now 4.38 Å away), and lies 2.2 Å off the site. At a charge of 0 the defect has the localised hole. 27% of its orbital is on one Te, with 52% in all on two more Te, up to 6.3 Å away. The first Te's 3 bonds to Cd, of 2.76 to 2.81 Å, lengthen by between 0.02 and 0.07 Å, and its bond to K, of 3.13 Å, lengthens by 0.04 Å. The Te moves 0.78 Å relative to those neighbours. Of the atoms that hold it, two Te close from 4.42 to 3.79 Å.", "The following capture's numbers are only for information, and aren't settled, since the carrier is loosely trapped, and in an earlier test in GaN such a one's emission came out 0.8 eV too low, or 23% of its gap. At a charge of 0 the defect can capture an electron from the conduction-band bottom, which frees 1.08 eV. The atoms then rearrange, by 20.2 amu^½ Å in mass-weighted distance, and give 0.51 eV to phonons, so the emission peaks at 0.57 eV. Of that relaxation, 0.06 eV is the correction for the cell's size, mostly for the ions' polarisation beyond it. The motion and its forces are only those within the cell. An atom moves by 1.5 Å or more, even to the nearest copy of the final structure. Any error in HSE06's gap passes into these energies. So this capture's relaxation probably includes a step from one well to another, which one pair of parabolas doesn't describe, and no phonon energy, Huang–Rhys factor, barrier or width is given.", "At a charge of +1, r²SCAN+rVV10's own state would be stable. It is left out, since this method can't put a further hole's energy on the same footing as the trapped first one's, so the defect may well turn positive.", "These further numbers aren't settled. A state at a charge of +1 isn't counted, since this method can't put a further, loosely held hole on the same footing as the trapped first one. If it is counted, then by r²SCAN+rVV10's own states, at +1, 0 and −1, without the trapped one, (+1/−1) lies 0.47 eV above the valence-band top.", "In GaN, two holes that spread as far over their neighbours as this one still came out about 0.2 eV too deep, or 6% of its gap, in the larger supercell.", "The chemical potentials rest on energies at 0 K in r²SCAN+rVV10, by our DFT code, of the elements, the host and any competing phases, each relaxed within its symmetry and searched for lower magnetic states in small cells. Those phases were picked from lists of known and predicted crystals by earlier calculations and learned potentials' estimates, so one may have been missed. Unmeasured cells that seem to be only the host with a little of the guest weren't counted."], "on HSE06": ["Our DFT code then relaxed the perfect cell and four of the defect's structures in HSE06, on the same lattice but without dispersion forces. The perfect cell's atoms hardly moved. The valence-band top is the perfect cell's highest level, moved by HSE06's step from its k-point to the true top, and the gap of 1.6 eV is HSE06's by our DFT code.", "At each structure's end our DFT code searched for a lower electronic state, with the net spin free. The atoms were held in that search, so it can miss a state that is lower only once they have moved. For the states that count it found none more than 0.03 eV lower.", "With r²SCAN+rVV10, VASP also relaxed the states that are stable or nearly so in a larger supercell, of 128 atoms whose images lie 18.4 Å apart, and corrected them likewise. That changed their energies by +0.28 eV at 0 and +0.06 eV at −1. In that cell they and the perfect crystal were last relaxed with four k-points in place of one, which by itself changed their energies by up to 0.01 eV, except that a state with a trapped or a widely spread carrier kept one, and takes that change from a state without it. HSE06 wasn't run in that cell, and its energies at those charges are given the same changes. A still larger cell might move a level by up to as much again, either way. Any other charge takes the change of the nearest one that was repeated without a trapped carrier. Where its own hole is spread and not trapped, that state takes the change of the one without it.", "As the Fermi level rises through the gap, the defect's charge goes from +1 to −1. (+1/−1) lies 0.46 eV above the valence-band top and 1.11 eV below the conduction-band bottom. It takes more than one electron at once (negative U), and there the charge 0 lies 0.13 eV higher.", "Counting from the valence-band top, the study from r²SCAN+rVV10's energies, in the same gap, has (0/−1) at 0.49 eV. That study's energy at a charge of 0 isn't plain r²SCAN's, whose self-interaction tends to spread a carrier. The trapped hole's energy is taken from its orbital, as calculated in the same structure without that carrier.", "At a charge of −1, it has 6 Te at 3.13 to 3.58 Å and 3 Cd at 3.34 Å, where Cd had 4 Te at 2.82 Å (of which 1 Te is now 4.38 Å away), and lies 2.2 Å off the site. At a charge of +1, it has 6 Te at 3.42 to 3.74 Å and 4 Cd at 3.96 to 3.99 Å, where Cd had 4 Te at 2.82 Å, and lies 1.5 Å off the site, and 2 Te atoms have moved 1.4 Å away from the defect's site, and two Te have formed a bond of 3.18 Å.", "The defect's own relaxation in HSE06 gained 0.03 eV at +1, 0.01 eV at 0 and 0.01 eV at −1. With self-interaction taken out, the study in r²SCAN traps a hole 0.49 eV from the valence-band top, at a charge of 0. Methods can differ by half an eV or more on such a carrier, even on one structure.", "The following capture's numbers are only for information, and aren't settled, since one of its two states isn't counted as stable. At a charge of 0 the defect can capture an electron from the conduction-band bottom, which frees 1.24 eV. The atoms then rearrange, by 20.3 amu^½ Å in mass-weighted distance, and give 0.46 eV to phonons, so the emission peaks at 0.78 eV. An atom moves by 1.5 Å or more, even to the nearest copy of the final structure. Any error in HSE06's gap passes into these energies. So this capture's relaxation probably includes a step from one well to another, which one pair of parabolas doesn't describe, and no phonon energy, Huang–Rhys factor, barrier or width is given. This capture is at the level (0/−1), 0.33 eV above the valence-band top and 1.24 eV below the conduction-band bottom. That isn't among the levels above, since the state at a charge of 0 misses being stable by 0.13 eV where it comes nearest. In that state, with one unpaired electron and 81% of the atoms' spin on three Te, it has 4 Te at 3.20 to 3.41 Å, where Cd had 4 Te at 2.82 Å, and lies 1.4 Å off the site, and 2 Te atoms have moved 0.9 Å away from the defect's site.", "No starting structure put a second hole into the first one's distortion, so a state with two may lie lower than any here, which would deepen its level or add one.", "This K has no valence electron left to give once the defect's charge is −1, so at +1 the further holes are on the host's atoms."], "on DD-RSH-CAM": ["Our DFT code then relaxed the perfect cell and four of the defect's structures in DD-RSH-CAM, on the same lattice but without dispersion forces. The perfect cell's atoms hardly moved. The valence-band top is the perfect cell's highest level, moved by DD-RSH-CAM's step from its k-point to the true top, and the gap of 2.0 eV is DD-RSH-CAM's by our DFT code. DD-RSH-CAM's share of exact exchange falls from 100% at short range to 13% at long range, which is the inverse of the crystal's electronic permittivity, and is half way between at 0.4 Å.", "At each structure's end our DFT code searched for a lower electronic state, with the net spin free. The atoms were held in that search, so it can miss a state that is lower only once they have moved. For the states that count it found none more than 0.03 eV lower.", "With r²SCAN+rVV10, VASP also relaxed the states that are stable or nearly so in a larger supercell, of 128 atoms whose images lie 18.4 Å apart, and corrected them likewise. That changed their energies by +0.28 eV at 0 and +0.06 eV at −1. In that cell they and the perfect crystal were last relaxed with four k-points in place of one, which by itself changed their energies by up to 0.01 eV, except that a state with a trapped or a widely spread carrier kept one, and takes that change from a state without it. DD-RSH-CAM wasn't run in that cell, and its energies at those charges are given the same changes. A still larger cell might move a level by up to as much again, either way. Any other charge takes the change of the nearest one that was repeated without a trapped carrier. Where its own hole is spread and not trapped, that state takes the change of the one without it.", "As the Fermi level rises through the gap, the defect's charge goes from +1 to −1. (+1/−1) lies 0.64 eV above the valence-band top and 1.32 eV below the conduction-band bottom. It takes more than one electron at once (negative U), and there the charge 0 lies 0.14 eV higher.", "Counting from the valence-band top, the study from r²SCAN+rVV10's energies, in HSE06's gap of 1.6 eV, has (0/−1) at 0.49 eV. That puts (0/−1) 1.08 eV below HSE06's conduction-band bottom. That study's energy at a charge of 0 isn't plain r²SCAN's, whose self-interaction tends to spread a carrier. The trapped hole's energy is taken from its orbital, as calculated in the same structure without that carrier.", "At a charge of −1, it has 6 Te at 3.11 to 3.57 Å and 3 Cd at 3.34 Å, where Cd had 4 Te at 2.82 Å (of which 1 Te is now 4.34 Å away), and lies 2.2 Å off the site. At a charge of +1, it has 6 Te at 3.40 to 3.75 Å and 4 Cd at 3.96 to 3.98 Å, where Cd had 4 Te at 2.82 Å, and lies 1.5 Å off the site, and 2 Te atoms have moved 1.4 Å away from the defect's site, and two Te have formed a bond of 3.17 Å.", "The defect's own relaxation in DD-RSH-CAM gained 0.03 eV at +1, 0.01 eV at 0 and 0.01 eV at −1. With self-interaction taken out, the study in r²SCAN traps a hole 0.49 eV from the valence-band top, at a charge of 0. Methods can differ by half an eV or more on such a carrier, even on one structure.", "The following capture's numbers are only for information, and aren't settled, since one of its two states isn't counted as stable. At a charge of 0 the defect can capture an electron from the conduction-band bottom, which frees 1.46 eV. The atoms then rearrange, by 20.6 amu^½ Å in mass-weighted distance, and give 0.48 eV to phonons, so the emission peaks at 0.98 eV. Of that relaxation, 0.02 eV is the correction for the cell's size, mostly for the ions' polarisation beyond it. The motion and its forces are only those within the cell. An atom moves by 1.5 Å or more, even to the nearest copy of the final structure. Any error in DD-RSH-CAM's gap passes into these energies. So this capture's relaxation probably includes a step from one well to another, which one pair of parabolas doesn't describe, and no phonon energy, Huang–Rhys factor, barrier or width is given. This capture is at the level (0/−1), 0.51 eV above the valence-band top and 1.46 eV below the conduction-band bottom. That isn't among the levels above, since the state at a charge of 0 misses being stable by 0.14 eV where it comes nearest. In that state, with one unpaired electron and 83% of the atoms' spin on three Te, it has 4 Te at 3.19 to 3.38 Å, where Cd had 4 Te at 2.82 Å, and lies 1.4 Å off the site, and 2 Te atoms have moved 0.9 Å away from the defect's site.", "No starting structure put a second hole into the first one's distortion, so a state with two may lie lower than any here, which would deepen its level or add one.", "This K has no valence electron left to give once the defect's charge is −1, so at +1 the further holes are on the host's atoms."]}, "run_times": ["HSE06 single point, with a search for lower states, in our DFT code, 2 runs (54 atoms): 128 to 442 s each on 8 vCPUs (AMD EPYC).", "HSE06 relaxation, with a search for lower states, in our DFT code, 5 runs (54 atoms): 151 to 2,341 s each on 8 vCPUs (AMD EPYC, Intel Xeon).", "HSE06 band edges of the host in our DFT code (2 atoms): 4 s on 16 vCPUs (AMD EPYC).", "DD-RSH-CAM single point, with a search for lower states, in our DFT code, 2 runs (54 atoms): 232 to 529 s each on 8 vCPUs (AMD EPYC, Intel Xeon).", "DD-RSH-CAM relaxation, with a search for lower states, in our DFT code, 5 runs (54 atoms): 184 to 2,378 s each on 8 vCPUs (AMD EPYC, Intel Xeon).", "DD-RSH-CAM band edges of the host in our DFT code (2 atoms): 7 s on 16 vCPUs (AMD EPYC).", "HSE06 single point of a reference in our DFT code, 2 runs (1 to 2 atoms): 9 to 17 s each on 8 vCPUs (AMD EPYC).", "r²SCAN+rVV10 single point, with a search for lower states, in our DFT code, 3 runs (54 atoms): 43 to 98 s each on 8 vCPUs (AMD EPYC, Intel Xeon).", "r²SCAN+rVV10 single point of a reference in our DFT code, 2 runs (1 to 2 atoms): 4 s each on 8 vCPUs (AMD EPYC)."]}